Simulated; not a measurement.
{"material": "Bi(0001) on Al-ended Nb₂AlC(0001) (211 MAX structure)", "family": "metal films on conducting carbides and nitrides", "design": {"metal": "Bi(0001)", "substrate": "Nb2AlC(0001):Al"}, "interface": "Bi(0001) on Al-ended Nb₂AlC(0001) (211 MAX structure)", "metal_structure": "α-arsenic", "model": "A clean film on a clean face, at 0 K. It is strained to a common cell with at least six of its atoms to a layer, and never to a smaller one or a multiple of that, even where the two lattices match, so it usually meets the face at many different sites. The work of adhesion is the work to part them, or twice the metal's surface energy if that is less. The contact angle follows from it by the Young–Dupré equation.", "method": "r²SCAN+rVV10 with PAW at 450 eV, in the DFT code. The learned potential PET-MAD searched for the face's reconstruction and the film's placing, and DFT relaxed the lowest that it found, with the ceramic's lower half held and the film's outer layers rigid. There is no dipole correction. Each material's crystal and surface energy, and an insulator's band edges, were calculated once beforehand, and aren't among this design's timed runs.", "check_against_measurements": {"summary": "The work of adhesion was compared with published wetting, mostly read at second hand (Samsonov 1980, Xiao 1996, Nicholas 1998, Frage 2002, and others). Nearly all is of liquid drops, whose works were divided by 0.78, the median ratio of the liquids' measured tensions to the calculated surface energies. Only six pairs on these crystals were scored, too few for a verdict. Changes between Ag, Cu, Co and Ni on TiN were 0.89 J/m² off, against 1.68 for predicting none. The one change of substrate was 2.7 J/m² off, against a single doubtful angle for Co on ZrN, so the least change is supported only for a change of metal. On TiN and TiC, Ag, Cu, Co and Sn came out 0.5 to 1.2 J/m² too high. Pairs that reacted in the laboratory or were disputed were left out, though some are allowed here, such as Co on TiC. The angle was not scored, and the height is unchecked. Those six are all on the rock salt structure. Two that were found later, Cu on Mo₂C and Ag on Ti₂SnC, were missed by 0.1 and 0.2 J/m². The second was calculated to wet fully, so its value is just twice silver's surface energy. The other structures are unchecked, as are films of Sb, Bi and compounds.", "properties": {"work of adhesion": {"bar": "missed, with an error in a change of 1.30 J/m² where at most 0.45 was allowed, on 4 independent changes where 8 were needed", "least_change_taken_as_resolved": "1.5 J/m²"}}}, "warnings": ["This face's ending names its highest atoms, or an ionic crystal's highest cation, which needn't make up its whole outer plane.", "There is no spin–orbit coupling, which weakens the bonds of metallic bismuth, and lowers the conduction edge of a compound of lead or bismuth."], "work_of_adhesion_J_per_m2": 0.62, "work_to_part_J_per_m2": 1.09, "work_to_part_before_sides_relax_J_per_m2": 1.25, "work_to_part_by_PET_MAD_J_per_m2": 0.67, "given_back_as_sides_relax_J_per_m2": {"film": 0.15, "ceramic": 0.01}, "contact_angle_degrees": 0, "metal_surface_energy_J_per_m2": 0.31, "ceramic_surface_energy_mean_of_both_faces_J_per_m2": 2.66, "first_layer_above_highest_ceramic_atom_angstrom": 2.46, "first_layer_to_nearest_ceramic_atom": {"Bi–Nb": {"least_angstrom": 4.56, "mean_angstrom": 4.89, "film_atoms": 7, "film_atoms_near_the_least": 4, "near_means_within_angstrom": 0.35}, "Bi–C": {"least_angstrom": 5.88, "mean_angstrom": 6.09, "film_atoms": 7, "film_atoms_near_the_least": 5, "near_means_within_angstrom": 0.35}, "Bi–Al": {"least_angstrom": 2.81, "mean_angstrom": 2.88, "film_atoms": 7, "film_atoms_near_the_least": 7, "near_means_within_angstrom": 0.35}}, "in_the_top_angstrom_of_a_cell_of_the_bare_face": "1 Al", "area_angstrom2": 124.8, "film_principal_strains": [0.0616, -0.0515], "angle_as_laid_between_film_shortest_in_plane_bond_and_face_shortest_repeat_degrees": 9.8, "k_mesh": [3, 2, 1], "crystals": ["Nb₂AlC is indexed in P63/mmc, with a = 3.099 Å, c = 13.924 Å, as DFT relaxed it. It started from the Materials Project's entry mp-996162, which PET-MAD relaxed first.", "Bi is indexed in R-3m, with a = 4.521 Å, c = 12.034 Å, as DFT relaxed it. It started from the Crystallography Open Database's entry 9009658, which PET-MAD relaxed first."], "structure_relaxed_by_PET_MAD": {"cell_angstrom": [[-7.747, 2.684, 0.0], [-7.747, -13.419, 0.0], [0.0, 0.0, 34.824]], "elements": ["Nb", "Nb", "Nb", "Nb", "Nb", "Nb", "Nb", "Nb", "Nb", "Nb", "Nb", "Nb", "Nb", "Nb", "Nb", "C", "C", "C", "C", "C", "C", "C", "C", "C", "C", "C", "C", "C", "C", "C", "Nb", "Nb", "Nb", "Nb", "Nb", "Nb", "Nb", "Nb", "Nb", "Nb", "Nb", "Nb", "Nb", "Nb", "Nb", "Al", "Al", "Al", "Al", "Al", "Al", "Al", "Al", "Al", "Al", "Al", "Al", "Al", "Al", "Al", "Nb", "Nb", "Nb", "Nb", "Nb", "Nb", "Nb", "Nb", "Nb", "Nb", "Nb", "Nb", "Nb", "Nb", "Nb", "C", "C", "C", "C", "C", "C", "C", "C", "C", "C", "C", "C", "C", "C", "C", "Nb", "Nb", "Nb", "Nb", "Nb", "Nb", "Nb", "Nb", "Nb", "Nb", "Nb", "Nb", "Nb", "Nb", "Nb", "Al", "Al", "Al", "Al", "Al", "Al", "Al", "Al", "Al", "Al", "Al", "Al", "Al", "Al", "Al", "Bi", "Bi", "Bi", "Bi", "Bi", "Bi", "Bi", "Bi", "Bi", "Bi", "Bi", "Bi", "Bi", "Bi", "Bi", "Bi", "Bi", "Bi", "Bi", "Bi", "Bi", "Bi", "Bi", "Bi", "Bi", "Bi", "Bi", "Bi", "Bi", "Bi", "Bi", "Bi", "Bi", "Bi", "Bi", "Bi", "Bi", "Bi", "Bi", "Bi", "Bi", "Bi"], "positions_angstrom": [[-12.394, -8.944, 5.5], [-9.296, -8.944, 5.5], [-10.845, -6.26, 5.5], [-6.196, -8.944, 5.5], [-7.746, -6.26, 5.5], [-9.296, -3.577, 5.5], [-4.647, -6.26, 5.5], [-6.196, -3.577, 5.5], [-7.746, -0.893, 5.5], [-3.098, -3.577, 5.5], [-4.647, -0.893, 5.5], [-6.196, 1.791, 5.5], [-1.548, -0.893, 5.5], [-10.845, -11.628, 5.5], [-7.746, -11.628, 5.5], [-12.395, -10.733, 6.677], [-9.296, -10.733, 6.677], [-10.845, -8.05, 6.677], [-6.197, -10.733, 6.677], [-7.746, -8.05, 6.677], [-9.296, -5.366, 6.677], [-4.647, -8.05, 6.677], [-6.197, -5.366, 6.677], [-7.746, -2.682, 6.677], [-3.098, -5.366, 6.677], [-4.647, -2.682, 6.677], [-6.197, 0.002, 6.677], [-1.548, -2.682, 6.677], [-3.098, 0.002, 6.677], [-7.746, -13.417, 6.677], [-10.846, -9.839, 7.939], [-7.747, -9.839, 7.939], [-9.296, -7.155, 7.939], [-12.395, -7.155, 7.939], [-6.198, -7.155, 7.939], [-7.747, -4.471, 7.939], [-10.846, -4.471, 7.939], [-4.648, -4.471, 7.939], [-6.198, -1.787, 7.939], [-9.296, -1.787, 7.939], [-3.098, -1.787, 7.939], [-4.648, 0.896, 7.939], [-7.747, 0.896, 7.939], [-9.296, -12.522, 7.939], [-13.945, -9.839, 7.939], [-12.396, -8.946, 10.19], [-9.297, -8.946, 10.19], [-10.846, -6.262, 10.19], [-6.198, -8.946, 10.19], [-7.747, -6.262, 10.19], [-9.297, -3.578, 10.19], [-4.648, -6.262, 10.19], [-6.198, -3.578, 10.19], [-7.747, -0.895, 10.19], [-3.099, -3.578, 10.19], [-4.648, -0.895, 10.19], [-6.198, 1.789, 10.19], [-1.55, -0.895, 10.19], [-10.846, -11.63, 10.19], [-7.747, -11.63, 10.19], [-10.846, -9.844, 12.445], [-7.752, -9.842, 12.44], [-9.297, -7.156, 12.438], [-12.394, -7.161, 12.437], [-6.198, -7.152, 12.434], [-7.752, -4.467, 12.436], [-10.85, -4.471, 12.437], [-4.651, -4.468, 12.436], [-6.201, -1.785, 12.436], [-9.306, -1.784, 12.437], [-3.098, -1.784, 12.443], [-4.648, 0.898, 12.447], [-7.748, 0.904, 12.442], [-9.3, -12.522, 12.451], [-13.945, -9.84, 12.446], [-12.393, -10.736, 13.697], [-9.299, -10.734, 13.698], [-10.845, -8.052, 13.686], [-13.945, -8.056, 13.688], [-7.75, -8.045, 13.68], [-9.3, -5.364, 13.685], [-12.392, -5.363, 13.678], [-6.201, -5.361, 13.679], [-7.756, -2.681, 13.681], [-10.852, -2.68, 13.683], [-4.653, -2.681, 13.681], [-6.198, 0.006, 13.686], [-9.306, 0.008, 13.687], [-3.099, 0.004, 13.703], [-7.748, 2.69, 13.701], [-12.388, -8.947, 14.936], [-9.293, -8.94, 14.931], [-10.844, -6.262, 14.93], [-6.193, -8.942, 14.892], [-7.746, -6.254, 14.928], [-9.304, -3.578, 14.932], [-4.654, -6.257, 14.928], [-6.2, -3.574, 14.922], [-7.756, -0.891, 14.898], [-3.109, -3.577, 14.935], [-4.653, -0.897, 14.925], [-6.196, 1.79, 14.942], [-1.546, -0.893, 14.954], [-10.844, -11.629, 14.954], [-7.741, -11.623, 14.942], [-10.829, -9.838, 17.141], [-7.761, -9.806, 17.11], [-9.262, -7.153, 17.122], [-12.342, -7.185, 17.096], [-6.209, -7.1, 17.094], [-7.741, -4.446, 17.109], [-10.895, -4.49, 17.123], [-4.687, -4.458, 17.126], [-6.236, -1.81, 17.091], [-9.377, -1.828, 17.096], [-3.061, -1.819, 17.134], [-4.681, 0.896, 17.124], [-7.744, 0.934, 17.133], [-9.275, -12.538, 17.162], [-13.912, -9.818, 17.117], [-13.845, -6.173, 19.424], [-9.342, -5.277, 19.543], [-12.588, -1.96, 19.921], [-15.071, -10.252, 19.719], [-18.315, -6.864, 19.928], [-15.804, -14.402, 19.463], [-19.255, -11.11, 19.625], [-15.74, -7.758, 21.416], [-11.258, -6.955, 21.384], [-14.618, -3.671, 21.375], [-16.845, -12.104, 21.457], [-12.544, -11.276, 21.401], [-9.994, -2.727, 21.362], [-21.158, -12.82, 21.336], [-16.731, -5.329, 23.7], [-12.304, -4.562, 23.7], [-7.877, -3.795, 23.7], [-17.838, -9.546, 23.7], [-13.411, -8.779, 23.7], [-18.945, -13.764, 23.7], [-14.518, -12.997, 23.7], [-14.149, -6.223, 25.313], [-9.722, -5.457, 25.313], [-13.042, -2.006, 25.313], [-15.256, -10.441, 25.313], [-18.576, -6.99, 25.313], [-16.362, -14.658, 25.313], [-19.683, -11.208, 25.313], [-15.994, -7.885, 27.712], [-11.566, -7.118, 27.712], [-14.887, -3.668, 27.712], [-17.1, -12.102, 27.712], [-12.673, -11.335, 27.712], [-10.46, -2.901, 27.712], [-21.527, -12.869, 27.712], [-16.731, -5.329, 29.324], [-12.304, -4.562, 29.324], [-7.877, -3.795, 29.324], [-17.838, -9.546, 29.324], [-13.411, -8.779, 29.324], [-18.945, -13.764, 29.324], [-14.518, -12.997, 29.324]]}, "structure_relaxed_by_DFT": {"cell_angstrom": [[-7.747, 2.684, 0.0], [-7.747, -13.419, 0.0], [0.0, 0.0, 34.824]], "elements": ["Nb", "Nb", "Nb", "Nb", "Nb", "Nb", "Nb", "Nb", "Nb", "Nb", "Nb", "Nb", "Nb", "Nb", "Nb", "C", "C", "C", "C", "C", "C", "C", "C", "C", "C", "C", "C", "C", "C", "C", "Nb", "Nb", "Nb", "Nb", "Nb", "Nb", "Nb", "Nb", "Nb", "Nb", "Nb", "Nb", "Nb", "Nb", "Nb", "Al", "Al", "Al", "Al", "Al", "Al", "Al", "Al", "Al", "Al", "Al", "Al", "Al", "Al", "Al", "Nb", "Nb", "Nb", "Nb", "Nb", "Nb", "Nb", "Nb", "Nb", "Nb", "Nb", "Nb", "Nb", "Nb", "Nb", "C", "C", "C", "C", "C", "C", "C", "C", "C", "C", "C", "C", "C", "C", "C", "Nb", "Nb", "Nb", "Nb", "Nb", "Nb", "Nb", "Nb", "Nb", "Nb", "Nb", "Nb", "Nb", "Nb", "Nb", "Al", "Al", "Al", "Al", "Al", "Al", "Al", "Al", "Al", "Al", "Al", "Al", "Al", "Al", "Al", "Bi", "Bi", "Bi", "Bi", "Bi", "Bi", "Bi", "Bi", "Bi", "Bi", "Bi", "Bi", "Bi", "Bi", "Bi", "Bi", "Bi", "Bi", "Bi", "Bi", "Bi", "Bi", "Bi", "Bi", "Bi", "Bi", "Bi", "Bi", "Bi", "Bi", "Bi", "Bi", "Bi", "Bi", "Bi", "Bi", "Bi", "Bi", "Bi", "Bi", "Bi", "Bi"], "positions_angstrom": [[-12.394, -8.944, 5.5], [-9.296, -8.944, 5.5], [-10.845, -6.26, 5.5], [-6.196, -8.944, 5.5], [-7.746, -6.26, 5.5], [-9.296, -3.577, 5.5], [-4.647, -6.26, 5.5], [-6.196, -3.577, 5.5], [-7.746, -0.893, 5.5], [-3.098, -3.577, 5.5], [-4.647, -0.893, 5.5], [-6.196, 1.791, 5.5], [-1.548, -0.893, 5.5], [-10.845, -11.628, 5.5], [-7.746, -11.628, 5.5], [-12.395, -10.733, 6.677], [-9.296, -10.733, 6.677], [-10.845, -8.05, 6.677], [-6.197, -10.733, 6.677], [-7.746, -8.05, 6.677], [-9.296, -5.366, 6.677], [-4.647, -8.05, 6.677], [-6.197, -5.366, 6.677], [-7.746, -2.682, 6.677], [-3.098, -5.366, 6.677], [-4.647, -2.682, 6.677], [-6.197, 0.002, 6.677], [-1.548, -2.682, 6.677], [-3.098, 0.002, 6.677], [-7.746, -13.417, 6.677], [-10.846, -9.839, 7.939], [-7.747, -9.839, 7.939], [-9.296, -7.155, 7.939], [-12.395, -7.155, 7.939], [-6.198, -7.155, 7.939], [-7.747, -4.471, 7.939], [-10.846, -4.471, 7.939], [-4.648, -4.471, 7.939], [-6.198, -1.787, 7.939], [-9.296, -1.787, 7.939], [-3.098, -1.787, 7.939], [-4.648, 0.896, 7.939], [-7.747, 0.896, 7.939], [-9.296, -12.522, 7.939], [-13.945, -9.839, 7.939], [-12.396, -8.946, 10.19], [-9.297, -8.946, 10.19], [-10.846, -6.262, 10.19], [-6.198, -8.946, 10.19], [-7.747, -6.262, 10.19], [-9.297, -3.578, 10.19], [-4.648, -6.262, 10.19], [-6.198, -3.578, 10.19], [-7.747, -0.895, 10.19], [-3.099, -3.578, 10.19], [-4.648, -0.895, 10.19], [-6.198, 1.789, 10.19], [-1.55, -0.895, 10.19], [-10.846, -11.63, 10.19], [-7.747, -11.63, 10.19], [-10.842, -9.846, 12.432], [-7.753, -9.843, 12.421], [-9.297, -7.156, 12.42], [-12.39, -7.159, 12.415], [-6.199, -7.147, 12.413], [-7.75, -4.467, 12.42], [-10.846, -4.469, 12.418], [-4.65, -4.466, 12.419], [-6.199, -1.782, 12.418], [-9.304, -1.783, 12.42], [-3.098, -1.781, 12.431], [-4.645, 0.901, 12.435], [-7.751, 0.908, 12.429], [-9.3, -12.522, 12.442], [-13.944, -9.841, 12.431], [-12.388, -10.738, 13.686], [-9.298, -10.733, 13.689], [-10.84, -8.05, 13.668], [-13.941, -8.056, 13.664], [-7.752, -8.042, 13.661], [-9.297, -5.365, 13.667], [-12.386, -5.359, 13.654], [-6.199, -5.363, 13.663], [-7.754, -2.681, 13.664], [-10.849, -2.677, 13.664], [-4.653, -2.68, 13.666], [-6.197, 0.01, 13.672], [-9.31, 0.011, 13.675], [-3.096, 0.008, 13.692], [-7.75, 2.69, 13.69], [-12.383, -8.943, 14.917], [-9.29, -8.934, 14.931], [-10.844, -6.258, 14.917], [-6.19, -8.938, 14.872], [-7.75, -6.25, 14.922], [-9.304, -3.579, 14.92], [-4.649, -6.254, 14.913], [-6.205, -3.573, 14.912], [-7.757, -0.885, 14.889], [-3.112, -3.578, 14.929], [-4.652, -0.896, 14.915], [-6.198, 1.801, 14.937], [-1.55, -0.89, 14.956], [-10.839, -11.629, 14.966], [-7.739, -11.619, 14.936], [-10.815, -9.809, 17.123], [-7.668, -9.75, 17.106], [-9.262, -7.125, 17.136], [-12.435, -7.148, 17.081], [-6.198, -7.167, 17.079], [-7.756, -4.399, 17.117], [-10.906, -4.52, 17.119], [-4.692, -4.47, 17.105], [-6.267, -1.75, 17.089], [-9.321, -1.819, 17.083], [-3.108, -1.83, 17.135], [-4.729, 0.823, 17.113], [-7.714, 0.897, 17.146], [-9.245, -12.535, 17.188], [-13.898, -9.749, 17.105], [-13.849, -6.133, 19.459], [-9.344, -5.259, 19.541], [-12.626, -1.959, 19.916], [-15.169, -10.304, 19.618], [-18.355, -6.852, 19.922], [-15.82, -14.365, 19.44], [-19.163, -11.092, 19.609], [-15.792, -7.834, 21.323], [-11.247, -6.949, 21.372], [-14.682, -3.599, 21.408], [-16.905, -12.094, 21.516], [-12.597, -11.283, 21.338], [-10.056, -2.706, 21.365], [-21.132, -12.769, 21.236], [-16.717, -5.343, 23.622], [-12.29, -4.577, 23.622], [-7.863, -3.81, 23.622], [-17.824, -9.561, 23.622], [-13.396, -8.794, 23.622], [-18.93, -13.778, 23.622], [-14.503, -13.011, 23.622], [-14.134, -6.238, 25.235], [-9.707, -5.471, 25.235], [-13.028, -2.021, 25.235], [-15.241, -10.455, 25.235], [-18.561, -7.005, 25.235], [-16.348, -14.673, 25.235], [-19.668, -11.222, 25.235], [-15.979, -7.899, 27.633], [-11.552, -7.132, 27.633], [-14.872, -3.682, 27.633], [-17.086, -12.117, 27.633], [-12.659, -11.35, 27.633], [-10.445, -2.915, 27.633], [-21.513, -12.884, 27.633], [-16.717, -5.343, 29.246], [-12.29, -4.577, 29.246], [-7.863, -3.81, 29.246], [-17.824, -9.561, 29.246], [-13.396, -8.794, 29.246], [-18.93, -13.778, 29.246], [-14.503, -13.011, 29.246]]}, "work_of_adhesion_is_capped": "The calculated work to part is larger than the metal's own work of cohesion, so the work of adhesion is the latter. The work to part is the interface's, and a margin of under about 0.1 J/m² doesn't settle which would break first.", "run_times": ["search of a film's placings with PET-MAD (162 atoms): 54 s on 16 vCPUs (Intel Xeon).", "r²SCAN+rVV10 relaxation of a slab, 5 runs (42 to 162 atoms): 64 to 463 s each on 16 vCPUs (AMD EPYC, Intel Xeon)."]}